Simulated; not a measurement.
{"material": "amorphous SiO₂/largely crystalline HfO₂ with an oxide layer of Ac, at 3.6×10¹⁴ cations/cm²", "family": "thinner and thicker dipole layers between amorphous silica and largely crystalline hafnia", "design": {"dopant": "Ac", "codopant": null, "share": 50, "cations": 4}, "added_cations_1e14_per_cm2": {"Ac": 3.63}, "method": "Learned potentials made this structure. NEP89 quenched the two films, and PET-MAD relaxed them, and then, with every mass set to 25 u, melted the middle of the stack at 5000 K, held it at 3200 K for 4.5 ps, cooled it to 1400 K in 9 ps and then to 100 K, and relaxed it. r²SCAN at 500 eV (PAW, Γ point, dipole correction) then relaxed it for up to 12 steps, towards 0.12 eV/Å. Atoms tagged 0 stayed where the potentials put them, and those tagged 2 moved as one body. The undoped stacks' and crystalline oxides' values were calculated beforehand in the DFT code, with the same PAW files. A threshold shift is the vacuum step of a blank, which is the same stack with a layer of HfO₂, less this stack's. The blank's layer has as many cations as this one. What HSE06 adds to the blank is taken from a blank with eight. No cell was tested for whether bonds still join the silica to the hafnia.", "check_against_measurements": "At this dose the method failed its check. With La, Al and Y, mean shifts from the blank were 0.165 V off, where predicting no shift gives 0.166, though the three came out in the measured order. From the stack with no layer, which wasn't the check's zero, they were 0.05 V off. The measured values were interpolated or scaled from other doses, and the other elements and quantities are unchecked at this one. No measured shift was compared for Ac.", "limits": "There is no silicon channel, gate metal or fixed charge, and the layer was put at the interface by hand. The potentials have no explicit long-range electrostatics. PET-MAD's energies favour large dipoles more than r²SCAN's do, so it probably exaggerates differences between layers. The slab's free faces can set its gap. The melt's height is fixed by an assumed volume for each oxide, which the added thickness mostly repeats.", "note": "This is one small glass. Its step scatters from glass to glass by 0.6 to 1.2 V, depending on the layer, so only the mean of many is a prediction. A state's shares are as the DFT code divides it among the atoms, and another division would give other shares.", "zero_of_the_shifts": "The blank only adds HfO₂ to HfO₂, which should shift nothing, yet its vacuum step lies 0.21 ± 0.05 V from that of the stack with no layer, for an unknown cause. So the zero of these shifts is unsure by about that much, and those from the blank were mostly more negative than the measured ones.", "threshold_shift_of_all_cells_V": {"mean": -0.321, "standard_error": 0.074, "cells": 128, "mean_from_the_stack_with_no_layer": -0.108}, "r2SCAN": {"vacuum_step_hafnia_less_silica_eV": -0.195, "slab_gap_eV": 4.073, "highest_filled_state_shares": {"Si": 0.0, "O": 0.95, "Hf": 0.05, "Ac": 0.0}, "lowest_empty_state_shares": {"Si": 0.06, "O": 0.58, "Hf": 0.26, "Ac": 0.11}, "threshold_shift_V": -1.548, "largest_force_left_eV_per_angstrom": 0.071, "dopants": {"Ac": {"effective_coordination_number": 5.93, "oxygen_bond_angstrom": 2.573, "share_of_its_oxygens_on_Si": 0.55, "share_of_its_oxygens_on_Hf": 0.64}}, "Si_O_Si_bridges": 42, "oxygens_on_one_Si": 12, "O_O_bonds": 0}, "structure_from_the_learned_potentials": {"cell_angstrom": [10.5, 10.5, 28.0], "elements": "Si O O O O O O Si O Si O O Si O Si Si O O O O O O O Si O Si Si Si O Si O O Si O Si O O O Si Si O O O O O O Si Si O O O O O O Si Si O O O O O Si Si O O O O Si O Si O Si O Hf Hf O Hf Hf Hf O O Hf Hf O O Hf Hf O Hf O O O O O O O Hf O Hf Hf O O O Hf O O O O O O Hf O O Hf O O O Hf O O O Hf O O O Hf O Hf O O O O O O O Hf Hf O Hf Hf O O O O O O Ac Ac O Ac O O O Ac", "tags": "0001010101010001011001101010100111000001011010011110001100101100101111101222212122212212112121222111122122112211111112222221122111212121122121111111111111", "positions_angstrom": [[4.192, 7.309, 6.148], [10.113, 2.678, 6.824], [5.676, 0.878, 5.026], [7.719, 3.332, 11.688], [7.445, 2.252, 6.531], [5.553, 4.9, 11.762], [2.158, 2.069, 6.302], [3.754, 8.323, 14.268], [2.629, 6.923, 5.92], [10.011, 8.869, 11.417], [1.363, 6.406, 8.248], [3.185, 3.797, 10.551], [7.486, 5.762, 8.482], [6.693, 7.176, 8.369], [5.198, 10.013, 5.845], [8.377, 0.313, 9.668], [8.448, 8.192, 6.281], [7.631, 5.352, 10.025], [9.541, 6.776, 14.164], [10.499, 6.681, 5.881], [5.989, 3.708, 5.158], [3.241, 9.975, 10.86], [2.641, 7.41, 10.412], [3.377, 1.341, 7.098], [2.329, 7.818, 14.885], [1.363, 6.176, 6.621], [8.219, 7.289, 13.325], [5.959, 2.256, 5.908], [1.554, 9.296, 8.994], [1.162, 3.162, 6.984], [6.44, 9.789, 6.866], [0.345, 3.795, 14.598], [1.724, 3.097, 10.159], [9.551, 10.338, 10.715], [8.837, 1.728, 7.129], [5.156, 6.067, 5.788], [8.263, 9.516, 8.684], [6.666, 4.734, 7.528], [5.213, 7.354, 8.986], [1.886, 3.343, 14.914], [4.788, 8.552, 5.242], [5.953, 1.793, 12.747], [4.815, 5.723, 9.463], [4.737, 2.256, 7.008], [7.177, 0.833, 10.635], [1.644, 3.34, 8.54], [6.424, 5.077, 5.934], [3.69, 8.442, 11.117], [3.932, 8.127, 12.667], [5.606, 2.991, 10.189], [1.551, 1.381, 10.537], [8.926, 6.031, 7.799], [8.643, 1.626, 8.736], [3.774, 10.405, 6.514], [6.529, 2.177, 11.314], [7.212, 4.875, 11.492], [4.245, 7.67, 7.746], [7.83, 5.786, 5.434], [5.095, 8.276, 10.285], [1.404, 4.589, 6.298], [3.045, 4.298, 14.38], [1.381, 7.668, 9.393], [8.938, 6.659, 6.288], [8.978, 0.225, 6.516], [6.008, 4.289, 17.152], [2.813, 1.052, 8.595], [0.587, 3.542, 11.165], [2.252, 0.101, 9.737], [0.029, 7.77, 10.303], [4.689, 4.37, 10.391], [2.371, 2.861, 16.458], [8.029, 9.513, 7.074], [7.898, 3.132, 15.215], [9.511, 1.488, 22.547], [4.263, 9.321, 21.446], [0.764, 7.882, 22.971], [6.012, 1.486, 22.548], [3.514, 1.084, 15.703], [9.511, 6.737, 22.546], [9.254, 4.777, 16.893], [2.513, 8.204, 21.154], [7.761, 9.324, 21.45], [2.512, 6.734, 22.543], [2.343, 8.746, 17.393], [0.758, 5.441, 22.913], [0.762, 4.07, 21.445], [9.592, 5.204, 18.828], [7.757, 5.444, 22.92], [2.545, 10.172, 18.803], [0.632, 9.525, 19.383], [7.763, 2.636, 22.974], [9.219, 0.36, 14.194], [6.012, 2.956, 21.158], [4.005, 9.89, 14.663], [7.763, 7.885, 22.974], [4.261, 7.882, 22.972], [7.76, 4.074, 21.448], [4.331, 9.418, 19.366], [7.646, 3.093, 17.301], [9.159, 8.442, 18.29], [7.722, 9.527, 19.285], [2.512, 2.954, 21.153], [4.26, 2.633, 22.972], [6.728, 7.441, 16.311], [7.757, 0.195, 22.922], [9.5, 0.235, 20.963], [3.905, 0.68, 17.59], [4.999, 6.86, 17.644], [0.764, 2.632, 22.971], [2.507, 0.23, 20.961], [2.47, 3.72, 18.369], [5.101, 2.002, 15.315], [7.68, 4.313, 19.228], [3.191, 7.106, 16.753], [1.993, 1.767, 14.302], [7.237, 5.779, 15.244], [8.688, 8.123, 16.393], [0.762, 9.32, 21.446], [9.51, 8.209, 21.158], [6.007, 0.234, 20.962], [0.758, 0.192, 22.915], [4.262, 4.072, 21.445], [2.508, 5.48, 20.961], [9.808, 10.225, 17.374], [4.227, 4.177, 19.253], [6.012, 6.734, 22.547], [6.006, 5.483, 20.96], [5.928, 5.438, 18.78], [1.526, 1.519, 18.685], [10.37, 6.928, 18.506], [4.262, 0.191, 22.918], [6.749, 1.409, 17.653], [6.013, 8.207, 21.159], [2.43, 5.412, 17.344], [9.499, 5.484, 20.961], [5.977, 10.312, 18.506], [10.14, 0.919, 18.925], [9.511, 2.958, 21.158], [2.512, 1.485, 22.545], [9.058, 4.85, 15.011], [4.261, 5.44, 22.916], [9.293, 2.518, 18.254], [6.207, 9.376, 16.769], [0.763, 4.19, 19.296], [8.67, 8.205, 12.053], [4.717, 7.31, 15.162], [0.029, 9.009, 15.076], [0.039, 1.662, 12.634], [0.534, 9.377, 12.542], [6.921, 0.35, 14.628], [7.206, 8.22, 14.184], [7.773, 5.803, 12.676], [7.522, 6.812, 18.241], [5.4, 4.236, 14.533]]}, "structure_after_r2SCAN": {"cell_angstrom": [10.5, 10.5, 28.0], "elements": "Si O O O O O O Si O Si O O Si O Si Si O O O O O O O Si O Si Si Si O Si O O Si O Si O O O Si Si O O O O O O Si Si O O O O O O Si Si O O O O O Si Si O O O O Si O Si O Si O Hf Hf O Hf Hf Hf O O Hf Hf O O Hf Hf O Hf O O O O O O O Hf O Hf Hf O O O Hf O O O O O O Hf O O Hf O O O Hf O O O Hf O O O Hf O Hf O O O O O O O Hf Hf O Hf Hf O O O O O O Ac Ac O Ac O O O Ac", "tags": "0001010101010001011001101010100111000001011010011110001100101100101111101222212122212212112121222111122122112211111112222221122111212121122121111111111111", "positions_angstrom": [[4.192, 7.309, 6.148], [10.113, 2.678, 6.824], [5.676, 0.878, 5.026], [7.64, 3.241, 11.58], [7.445, 2.252, 6.531], [5.519, 4.863, 11.675], [2.158, 2.069, 6.302], [3.439, 8.31, 14.153], [2.629, 6.923, 5.92], [9.907, 8.848, 11.376], [1.363, 6.406, 8.248], [3.142, 3.815, 10.548], [7.486, 5.762, 8.482], [6.693, 7.176, 8.369], [5.198, 10.013, 5.845], [8.31, 0.315, 9.651], [8.448, 8.192, 6.281], [7.638, 5.318, 10.002], [9.289, 6.847, 14.147], [10.499, 6.681, 5.881], [5.989, 3.708, 5.158], [3.194, 9.991, 10.82], [2.591, 7.43, 10.346], [3.377, 1.341, 7.098], [2.026, 7.717, 14.7], [1.363, 6.176, 6.621], [8.02, 7.31, 13.218], [5.959, 2.256, 5.908], [1.489, 9.33, 8.965], [1.162, 3.162, 6.984], [6.44, 9.789, 6.866], [0.004, 3.832, 14.422], [1.671, 3.121, 10.161], [9.452, 10.346, 10.71], [8.837, 1.728, 7.129], [5.156, 6.067, 5.788], [8.263, 9.516, 8.684], [6.666, 4.734, 7.528], [5.213, 7.354, 8.986], [1.558, 3.427, 14.752], [4.788, 8.552, 5.242], [5.735, 1.801, 12.58], [4.784, 5.732, 9.411], [4.737, 2.256, 7.008], [7.026, 0.804, 10.499], [1.644, 3.34, 8.54], [6.424, 5.077, 5.934], [3.63, 8.456, 11.059], [3.807, 8.086, 12.594], [5.54, 3.004, 10.033], [1.483, 1.41, 10.502], [8.926, 6.031, 7.799], [8.643, 1.626, 8.736], [3.774, 10.405, 6.514], [6.386, 2.147, 11.187], [7.174, 4.801, 11.438], [4.245, 7.67, 7.746], [7.83, 5.786, 5.434], [5.063, 8.283, 10.271], [1.404, 4.589, 6.298], [2.696, 4.42, 14.263], [1.322, 7.697, 9.365], [8.938, 6.659, 6.288], [8.978, 0.225, 6.516], [5.592, 4.311, 16.93], [2.813, 1.052, 8.595], [0.503, 3.617, 11.087], [2.189, 0.13, 9.727], [-0.048, 7.785, 10.233], [4.639, 4.37, 10.314], [1.986, 2.909, 16.291], [8.029, 9.513, 7.074], [7.53, 3.167, 15.026], [9.058, 1.524, 22.319], [3.81, 9.357, 21.218], [0.311, 7.918, 22.743], [5.559, 1.522, 22.32], [3.143, 1.123, 15.504], [9.058, 6.773, 22.318], [8.88, 4.788, 16.697], [2.06, 8.241, 20.926], [7.308, 9.36, 21.222], [2.059, 6.77, 22.315], [1.901, 8.829, 17.123], [0.306, 5.478, 22.685], [0.309, 4.107, 21.217], [9.131, 5.312, 18.607], [7.304, 5.48, 22.692], [2.12, 10.224, 18.572], [0.202, 9.573, 19.163], [7.31, 2.672, 22.746], [8.97, 0.381, 14.039], [5.559, 2.993, 20.93], [3.55, 9.889, 14.529], [7.31, 7.922, 22.746], [3.808, 7.919, 22.744], [7.307, 4.11, 21.22], [3.875, 9.439, 19.146], [7.251, 3.139, 17.088], [8.756, 8.538, 18.114], [7.246, 9.537, 19.072], [2.059, 2.99, 20.925], [3.807, 2.669, 22.744], [6.384, 7.457, 16.139], [7.304, 0.231, 22.694], [9.047, 0.271, 20.735], [3.532, 0.745, 17.418], [4.597, 6.908, 17.526], [0.311, 2.669, 22.743], [2.054, 0.266, 20.733], [2.015, 3.766, 18.183], [4.728, 2.0, 15.094], [7.241, 4.323, 19.017], [2.81, 7.137, 16.598], [1.707, 1.87, 14.106], [6.904, 5.814, 15.089], [8.271, 8.264, 16.226], [0.309, 9.357, 21.218], [9.058, 8.245, 20.93], [5.554, 0.27, 20.734], [0.306, 0.228, 22.687], [3.809, 4.108, 21.217], [2.055, 5.516, 20.733], [9.384, 10.323, 17.201], [3.796, 4.197, 19.045], [5.559, 6.77, 22.319], [5.553, 5.519, 20.732], [5.489, 5.438, 18.563], [1.122, 1.581, 18.47], [9.963, 7.006, 18.303], [3.809, 0.228, 22.69], [6.393, 1.407, 17.361], [5.56, 8.243, 20.931], [2.004, 5.466, 17.17], [9.046, 5.52, 20.733], [5.515, 10.363, 18.25], [9.731, 1.004, 18.735], [9.058, 2.994, 20.93], [2.059, 1.521, 22.317], [8.721, 4.873, 14.813], [3.808, 5.477, 22.688], [8.879, 2.564, 18.046], [5.756, 9.39, 16.572], [0.296, 4.25, 19.077], [8.544, 8.152, 11.921], [4.407, 7.341, 15.068], [-0.198, 9.074, 14.99], [-0.233, 1.733, 12.529], [0.423, 9.335, 12.498], [6.669, 0.389, 14.578], [6.904, 8.21, 13.949], [7.739, 5.72, 12.626], [7.166, 6.792, 18.042], [5.064, 4.266, 14.351]]}, "run_times": ["melt and quench of 2 cells with the learned potential PET-MAD, 64 runs (154 atoms): 1,925 to 4,629 s each on 4 vCPUs (AMD EPYC, Intel Xeon).", "r²SCAN relaxation, 128 runs (154 atoms): 229 to 1,231 s each on 16 vCPUs (AMD EPYC, Intel Xeon).", "HSE06 single point, 4 runs (154 atoms): 626 to 1,275 s each on 16 vCPUs (AMD EPYC)."]}